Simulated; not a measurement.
{"formula": "Sr2SnSe5", "space_group": "P2_12_12", "property": "relaxed structure and ground state", "method": {"name": "r²SCAN", "program": "dft", "spin_orbit_shift_from": {"band gap": "r²SCAN+SOC", "formation energy": "r²SCAN+SOC"}, "in_general": "The crystal is relaxed with density functional theory in a plane-wave PAW code, using r²SCAN, a meta-GGA functional, with spin. DFT starts from a learned potential's guess (PET-MAD or PET-OMat) where that lies near the starting structure, and from the starting structure too where the guess goes far. A few collinear magnetic orders are tried wherever a moment survives, and the relaxation keeps the starting symmetry unless such an order lowers it. All this is at 0 K, for perfectly ordered crystals, without zero-point energy, spin–orbit coupling, a Hubbard U or long-range dispersion forces."}, "structure": {"cell": {"a": 12.169, "b": 16.726, "c": 8.695}, "sites": [["Sr", "4c", 0.1146, 0.179, 0.2557], ["Sr", "4c", 0.1183, 0.18, 0.758], ["Sr", "4c", 0.2451, 0.4314, 0.2429], ["Sr", "4c", 0.2483, 0.4295, 0.7414], ["Sn", "4c", 0.0526, 0.604, 0.5103], ["Sn", "4c", 0.0913, 0.6732, 0.9852], ["Se", "2a", 0, 0, 0.3492], ["Se", "2a", 0, 0, 0.8409], ["Se", "2b", 0, 0.5, 0.2845], ["Se", "2b", 0, 0.5, 0.7276], ["Se", "4c", 0.0576, 0.891, 0.5107], ["Se", "4c", 0.0612, 0.8925, 0.0091], ["Se", "4c", 0.1188, 0.326, 0.9958], ["Se", "4c", 0.1301, 0.3192, 0.495], ["Se", "4c", 0.1267, 0.7352, 0.719], ["Se", "4c", 0.133, 0.7506, 0.2282], ["Se", "4c", 0.2426, 0.0735, 0.5131], ["Se", "4c", 0.2457, 0.5706, 0.9878]], "relaxed_in": "r²SCAN", "starting_structure": "a measured one from the Crystallography Open Database", "before_relaxation": {"space_group": "P2_12_12", "cell": {"a": 12.057, "b": 16.583, "c": 8.639}, "sites": [["Sr", "4c", 0.1148, 0.1787, 0.2545], ["Sr", "4c", 0.1172, 0.1793, 0.7584], ["Sr", "4c", 0.2457, 0.4294, 0.2415], ["Sr", "4c", 0.247, 0.4291, 0.7404], ["Sn", "4c", 0.053, 0.6034, 0.5], ["Sn", "4c", 0.0927, 0.674, 0.9855], ["Se", "2a", 0, 0, 0.3489], ["Se", "2a", 0, 0, 0.8433], ["Se", "2b", 0, 0.5, 0.273], ["Se", "2b", 0, 0.5, 0.7204], ["Se", "4c", 0.0579, 0.8914, 0.5117], ["Se", "4c", 0.061, 0.8933, 0.0115], ["Se", "4c", 0.1179, 0.3254, 0.9945], ["Se", "4c", 0.1279, 0.3186, 0.495], ["Se", "4c", 0.1309, 0.7389, 0.723], ["Se", "4c", 0.1333, 0.7482, 0.2344], ["Se", "4c", 0.2424, 0.0731, 0.5132], ["Se", "4c", 0.2454, 0.5698, 0.9876]]}}, "values": {"volume_Å3_per_atom": 27.65, "density_g_per_cm3": 5.17, "formation_energy_eV_per_atom": -1.372, "cohesive_energy_eV_per_atom": 3.81, "band_gap_eV": 1.35, "least_direct_gap_eV": 1.38, "formation_energy_with_spin_orbit_eV_per_atom": -1.37, "band_gap_with_spin_orbit_eV": 1.32, "magnetic_order": "none"}, "measured": ["Measured at an unlisted temperature: a = 12.057 Å, b = 16.583 Å and c = 8.639 Å (Assoud et al., Chemistry of Materials, 2004; COD 4000404). The relaxed volume is 2.5% larger. In the measured cell, the relaxed fractional coordinates put every atom within 0.10 Å of its measured place."], "notes_on_the_results": {"notes": ["Relaxed Sr₂SnSe₅: space group P2_12_12, 64 atoms in the primitive cell, 27.65 Å³ per atom, 5.17 g/cm³", "Neighbours: Sr1, Sr2 and Sr3 have 9 Se at 3.14 to 3.65 Å. Sr4 has 9 Se at 3.17 to 3.38 Å. Sn1 has 5 Se at 2.55 to 2.99 Å. Sn2 has 4 Se at 2.53 to 2.57 Å [SnSe₄, with angles of 99 to 138°]. Se1 and Se2 have 2 Se at 2.41 to 2.43 Å (106 to 109° apart) and 4 Sr at 3.38 to 3.41 Å. Se3 and Se4 have 2 Sn at 2.65 to 2.70 Å (87 to 89° apart) and 2 Sr at 3.22 to 3.25 Å. Se5 and Se6 have 1 Se at 2.41 to 2.43 Å and 4 Sr at 3.24 to 3.32 Å. Se7, Se8, Se11 and Se12 have 1 Sn at 2.54 to 2.57 Å and 4 Sr at 3.14 to 3.34 Å. Se9 has 2 Sn at 2.57 and 2.99 Å (102° apart) and 3 Sr (1 at 3.29, 1 at 3.32 and 1 at 3.65 Å). Se10 has 1 Sn at 2.53 Å and 3 Sr (1 at 3.24, 1 at 3.25 and 1 at 3.33 Å). The shortest Sn–Sn distance is 3.71 Å.", "Formation energy: −1.372 eV per atom, from fcc Sr (space group Fm-3m, ferromagnetic in r²SCAN, unlike the real metal; the moments lower it by about 8 meV per atom), grey Sn (space group Fd-3m) and trigonal Se (space group P3_121).", "Magnetism: no moments survive from a start with parallel spins.", "Band gap (r²SCAN): 1.35 eV, indirect, from the zone-boundary point k = (0, 0, 0.5) to Γ. The least direct gap is 1.38 eV, at Γ. Here k is in the reciprocal axes of the conventional cell.", "Band gap in r²SCAN, with spin–orbit coupling: 1.32 eV, against 1.35 eV without it. With it the least direct gap is 1.37 eV.", "In r²SCAN the coupling raises the formation energy by 0.002 eV per atom, to −1.370."]}, "run_times": {"this_calculation": ["The learned potential PET-MAD, first guess at the structure, which DFT may not use (64 atoms): 13 s on 4 vCPUs (AMD EPYC).", "r²SCAN single point, 2 runs (64 atoms): 65 s (8 k-points, spin-polarised) and 1.9 min (45 k-points) on 16 vCPUs.", "r²SCAN single point (64 atoms, 4 k-points): 56 s on 4 vCPUs (AMD EPYC).", "r²SCAN relaxation (64 atoms, 8 k-points, 8 steps): 98 s on 16 vCPUs (AMD EPYC).", "r²SCAN single point with band energies, 2 runs (64 atoms, 8 k-points): 2.3 min (bands at 15 k-points) and 2.5 min (bands at 34 k-points) on 16 vCPUs.", "r²SCAN+SOC single point with band energies (64 atoms, 4 k-points, bands at 13 k-points): 5.7 min on 16 vCPUs (AMD EPYC).", "Together these used 4.1 vCPU-hours."]}}